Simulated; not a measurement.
{"formula": "SrCu2(BO3)2", "space_group": "I-42m", "property": "surface energy and band edges", "of": {"face": "(0 0 1)", "termination": "half a plane of Sr, with CuO at 1.46 Å beneath it as cut"}, "method": {"name": "r²SCAN on a slab, with HSE06 for the band edges that are marked so", "program": "dft", "known_error": "Magnets with a gap are untested, and on ten faces of other crystals ionisation energies were on average 0.8 eV too low in r²SCAN and 0.4 eV off in HSE06, and up to 1.7 and 1.1 too low."}, "notes": ["The slab was started in the crystal's magnetic order, and no other was tried at the face.", "The band edges are the crystal's own, and leave out the face's states in the gap.", "The moments are sizes, for each element's outermost atoms, however deep those lie. Each is within a sphere whose radius is about 0.4 of its atom's shortest bond, so a change in that bond at the face changes the value by that alone.", "The cut leaves half of one plane on each side, and a face that ends in a whole plane can have very different values.", "The cut breaks 9.9 Sr–O (2.60 to 2.65 Å) bonds per nm², for the two new faces together.", "The slab's atoms weren't shaken in DFT, so any distortion that orders the orbitals at the face may have been missed. In our tests with a U on six faces whose ions have a choice of orbitals, shaking lowered two surface energies, by 12 and 23%.", "The slab is bare and stoichiometric. A learned potential (PET-OMat) chose its cut and starting positions, from which r²SCAN relaxed it, with its middle held. A reconstruction may have been missed.", "The remaining notes are on the crystal's structure and ground state.", "A non-collinear magnetic order, of which none was calculated, may be lower.", "r²SCAN can choose the wrong magnetic order, or give one to a crystal that really has none."], "caution": "The crystal's structure or ground state is in some doubt; see the notes after the results.", "structure": {"cell": {"a": 8.999, "c": 6.682}, "sites": [["Sr", "4c", 0, 0.5, 0], ["Cu", "8i", 0.1148, 0.1148, 0.2233], ["B", "8i", 0.2042, 0.2042, 0.7581], ["O", "8i", 0.0982, 0.0982, 0.787], ["O", "16j", 0.1462, 0.328, 0.2447]], "relaxed_in": "r²SCAN", "starting_structure": "a measured one from the Crystallography Open Database", "slab": {"atoms": 132, "thickness_A": 20.0, "surface_cell": {"a": 9.0, "b": 9.0, "gamma": 90.0}}}, "values": {"surface_energy_J_per_m2": 0.56, "ionisation_energy_eV": 3.2, "electron_affinity_eV": 1.71, "ionisation_energy_hse06_eV": 4.3, "electron_affinity_hse06_eV": 0.46, "gap_at_face_eV": 1.35, "empty_surface_states_below_conduction_bottom_eV": 0.14, "tensile_surface_stress_averaged_over_directions_N_per_m": -0.9, "outer_atoms_move_out_from_slab_middle_A": {"Sr": -0.23}, "moment_within_spheres_of_topmost_atoms_μB": {"Cu": 0.64}, "their_moment_within_spheres_in_the_crystal_μB": {"Cu": 0.65}}, "ground_state": {"method": "r²SCAN", "program": "dft", "energy_above_hull_meV_per_atom": 35, "magnetic_order": "antiferromagnetic"}, "notes_on_the_results": {"notes": ["The remaining notes are on the crystal's structure and ground state.", "Without a U, the gap in r²SCAN of a compound with moments on an open d shell can be several times too narrow."]}, "run_times": {"this_property": ["The learned potential PET-OMat, first guess at the structure, which DFT may not use (22 atoms): 10 s on 4 vCPUs (AMD EPYC).", "The learned potential PET-OMat, screening and relaxations of candidate slabs, 5 runs: from 9 s (at most 96 atoms) to 9.9 min (at most 96 atoms, 8 faces) on 16 vCPUs (AMD EPYC), summing to 26 min.", "r²SCAN single point, 20 runs (spin-polarised): from 16 s (22 atoms, 45 k-points) to 6.5 min (176 atoms, 8 k-points, cell with vacuum) on 16 vCPUs (AMD EPYC), summing to 47 min.", "r²SCAN single point, 2 runs (176 atoms, 28 k-points, spin-polarised, cell with vacuum): 13 to 15 min each on 32 vCPUs (Intel Xeon).", "r²SCAN relaxation in a fixed cell, 8 runs (spin-polarised, cell with vacuum): from 65 s (44 atoms, 9 k-points, 6 steps) to 13 min (176 atoms, 6 k-points, 8 steps) on 16 vCPUs (AMD EPYC), summing to 36 min.", "r²SCAN single point with band energies, 4 runs (spin-polarised, cell with vacuum): from 2.5 min (66 atoms, 16 k-points, bands at 20 k-points) to 15 min (176 atoms, 8 k-points, bands at 17 k-points) on 16 vCPUs (AMD EPYC), summing to 38 min.", "r²SCAN single point with band energies (22 atoms, 3×3×3 k-mesh, bands at 1 k-point, spin-polarised): 20 s on 4 vCPUs (AMD EPYC).", "HSE06 single point with band energies (22 atoms, 3×3×3 k-mesh, bands at 7 k-points, spin-polarised): 48 s on 16 vCPUs (AMD EPYC).", "HSE06 single point, 3 runs (spin-polarised, cell with vacuum): from 3.7 min (44 atoms, 9 k-points) to 13 min (110 atoms, 4 k-points) on 16 vCPUs (AMD EPYC), summing to 22 min.", "Together these used 60 vCPU-hours.", "These runs were for 4 cuts of its faces together."]}}